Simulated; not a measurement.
{"formula": "Sr2Hf3O8", "space_group": "C2/m", "property": "point defect", "of": {"defect": "interstitial Hf"}, "method": {"name": "HSE06 supercell at one k-point, with the atoms held where r²SCAN left them after a search in PBEsol, and corrected for its size", "program": "VASP 6.6.1, with our DFT code for the band gap and the permittivities, and pydefect 0.10.1 for the correction"}, "notes": ["Charges from +4 to −2 were calculated, in a supercell of 65 atoms whose images lie 9.9 Å apart. There, at one mean-value k-point, away from Γ, VASP relaxed 23 defect structures with PBEsol, and then, with r²SCAN, the best at each charge that the defect held. A relaxation stops, often at its first step in the second functional, once it is predicted to gain under 4 meV more in the first or 8 meV in the second, and that gain is counted. One that runs out of steps may have up to 50 meV left. The size correction (after Kumagai and Oba) uses a static permittivity of 9.4 to 17.6 by axis.", "VASP then ran HSE06 on six of the defect's structures and on the perfect cell, with the atoms held. Those are the states that were stable in r²SCAN or might become so, with any other spin that lay lowest in PBEsol but that neither of the two could hold, and the hybrid hasn't tested any other charge. The valence-band top is the perfect cell's highest level, moved by r²SCAN's step from its k-point to the true top, and the gap of 6.0 eV is HSE06's by our DFT code. These values leave out spin–orbit coupling, which hardly changes the ground state's gap.", "Where Hf has a partly filled d or f shell, its levels are less sure, since its structures and spins come from semilocal functionals, and a hybrid too can misplace such a shell.", "Each charge's spin was chosen at a k-point that splits degenerate levels, and in PBEsol unless another came close there, so a higher one may be the true one. Only its likeliest places were calculated, so a lower one may have been missed. Only the nearest neighbours are listed, so longer bonds may be left out.", "The remaining notes are on the crystal's structure and ground state.", "The gap in r²SCAN is typically 20 to 30% too narrow, by our tests."], "caution": "Some of these results are doubtful; see the notes after them.", "structure": {"cell": {"a": 11.859, "b": 6.515, "c": 5.451, "beta": 110.71}, "sites": [["Sr", "4i", 0.2798, 0, 0.8409], ["Hf", "2a", 0, 0, 0], ["Hf", "4h", 0, 0.2629, 0.5], ["O", "4i", 0.0961, 0, 0.4071], ["O", "4i", 0.3969, 0, 0.5445], ["O", "8j", 0.1027, 0.2169, 0.8912]], "relaxed_in": "r²SCAN", "starting_structure": "a calculated one from the Alexandria database"}, "values": {"host_band_gap_eV": 5.95, "stable_charges": null, "transition_levels": [{"charges": "+4/+3", "above_valence_band_eV": 4.13, "below_conduction_band_eV": 1.82}, {"charges": "+3/+1", "above_valence_band_eV": null, "below_conduction_band_eV": null}, {"charges": "+1/0", "above_valence_band_eV": 5.18, "below_conduction_band_eV": 0.77}, {"charges": "0/-1", "above_valence_band_eV": 5.27, "below_conduction_band_eV": 0.68}]}, "ground_state": {"method": "r²SCAN", "program": "our DFT code", "energy_above_hull_meV_per_atom": 69, "magnetic_order": "none"}, "notes_on_the_results": {"notes": ["The study in r²SCAN has these doubts. The closed shell at a charge of +2 came out unstable beside a stable open one, from whose structure it wasn't started. So a lower form or spin of it may have been missed, and its energy and levels aren't settled. The hybrid ran only on its structures, so a level beside a charge of +2 isn't settled here either.", "As the Fermi level rises through the gap, the defect's charge seems to go from +4 to +3, then +1, then 0, then −1. (+4/+3) lies 4.13 eV above the valence-band top and 1.82 eV below the conduction-band bottom. (+3/+1) isn't settled, and came out 4.98 eV above the valence-band top and 0.97 eV below the conduction-band bottom. It takes more than one electron at once (negative U), and there the charge +2 lies 0.22 eV higher. (+1/0) lies 5.18 eV above the valence-band top and 0.77 eV below the conduction-band bottom. (0/−1) lies 5.27 eV above the valence-band top and 0.68 eV below the conduction-band bottom.", "Counting from the valence-band top, the study from r²SCAN's energies, in the same gap, has (+4/+3) at 4.10 eV; (+3/+1) at 4.88 eV; (+1/0) at 5.11 eV; (0/−1) at 5.14 eV. Not all of that study's levels are settled.", "At a charge of +4, it has 6 O at 2.00 to 2.17 Å, and one Sr atom has moved 1.9 Å off its site. At a charge of +3, with one unpaired electron and 72% of the atoms' spin on one Hf, it has 6 O at 2.14 Å. At a charge of +1, with one unpaired electron and 75% of the atoms' spin on two Hf, it has 4 O at 2.09 to 2.25 Å. At a charge of 0, it has 4 O at 2.10 to 2.32 Å. At a charge of −1, with one unpaired electron and 77% of the atoms' spin on four Hf, it has 4 O at 2.11 to 2.42 Å.", "The charge 0 is stable by only 0.04 eV, which is within this method's error, so it may not be stable at all. HSE06 often makes so wide a gap too narrow, by a few tenths of an eV or, in the widest, by over 2 eV, so levels may lie further from one edge or both than is given, and one just inside the true gap may be missed."], "on_the_method": {"known_error": "This sort of defect wasn't checked systematically, but donors' levels deeper than 0.1 eV were 0.3 eV from measured ones on average, and anion vacancies' 0.5 eV."}}, "run_times": {"this_property": ["Our DFT code, r²SCAN single point (13 atoms, 48 k-points): 8 s on 4 vCPUs (Intel Xeon 6975P-C).", "Our DFT code, HSE06 single point with band energies (13 atoms, 30 k-points, bands at 5 k-points): 40 s on 16 vCPUs (AMD EPYC).", "Our DFT code, r²SCAN single point with band energies (13 atoms, 135 k-points, bands at 4 k-points): 20 s on 4 vCPUs (Intel Xeon 6975P-C).", "Our DFT code, r²SCAN DFPT Γ-point phonons, permittivity and Born charges with their ground state (13 atoms, 48 k-points, further k-points of its own for the field's response): 5 s on one H100 GPU.", "pydefect, finite-size charge corrections, 33 runs: 2 to 3 s each on 4 vCPUs (AMD EPYC), summing to 75 s.", "Its runs, timed or not, include those on the perfect crystal, and the semilocal search for the defect's structures."]}}